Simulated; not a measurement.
{"material": "amorphous Zr₀.₉Hf₀.₁O₂ on SiGe", "family": "amorphous insulators on silicon, germanium and other cubic channels", "design": {"channel": "SiGe", "host": "Zr", "guest": "Hf", "share": 0.1, "nitrogen": 0}, "what": "one cell of amorphous Zr₀.₉Hf₀.₁O₂", "formula": "Hf3Zr30O66", "method": "Quenched from the melt with the learned potential PET-MAD, which also gave the vibrations, and relaxed with its cell in r²SCAN (our DFT code). The gap with vibrations is from one snapshot, so its difference from the gap at rest is noisy. A gap is at Γ. It passes over one filled level for every 20 anions, and up to as many empty ones that are spread over fewer than ten atoms. The optical permittivity is from r²SCAN in VASP.", "check_against_measurements": {"summary": "This method failed its check, against internal photoemission from one group on 12 channels and photoemission from seven groups on silicon. Between channels, a change in the insulator's conduction edge over the channel's valence edge was 0.68 eV off (root mean square), where 0.5 was allowed and predicting no change gives 0.70. A change of insulator was 0.69 eV off for electrons, against 0.64, and 0.87 for holes, against 0.92. Without silica, both were about twice as far off as predicting no change. Against internal photoemission, the conduction edges of insulators other than silica lay 0.5 eV too low on silicon, on average, and 0.5 eV too high on germanium. Barriers for holes were 0.7 eV too high on average, and Al₂O₃'s and HfO₂'s on silicon 0.9 to 2.3 eV too high. Nine of the alloy channels weren't compared, SiGe among them. The channel's gap, which the barrier for electrons subtracts, is unchecked, as are the density, the permittivity and the bonds.", "properties": {}}, "caveats": ["By our own rule, a cell is partly crystallised if its cations' strongest Bragg peak is over half a perfect crystal's. Glassy ones have 0.15 to 0.4 of it, and some lie between.", "The hybrid's gaps of these glasses can miss those of real films by about 2 eV either way. Silica's is 9.9 eV against a measured 8.9 (Afanas'ev and Stesmans, 2000)."], "quench_ps": 14.1, "partly_crystallised": false, "density_g_cm3": 5.783, "optical_permittivity_zz": 4.571, "gap_ev": {"r2scan": 4.314, "hse06": 5.4, "dielectric_dependent_pbe0": 5.868, "dielectric_dependent_pbe0_with_vibrations": 5.813}, "cations": {"Hf": {"anions_around": 6.0, "median_bond_angstrom": 2.085}, "Zr": {"anions_around": 6.633, "median_bond_angstrom": 2.133}}, "largest_force_left_ev_angstrom": 0.068, "structure_from_learned_potential": {"lattice_angstrom": [[10.774, 0.0, 0.0], [0.0, 10.774, 0.0], [0.0, 0.0, 10.774]], "sites_fractional": [["Hf", 0.101, 0.9711, 0.6549], ["O", 0.3039, 0.4126, 0.4864], ["O", 0.2254, 0.4135, 0.988], ["O", 0.0991, 0.5734, 0.3802], ["Zr", 0.5064, 0.045, 0.0652], ["Zr", 0.9203, 0.2608, 0.425], ["Zr", 0.5838, 0.2503, 0.884], ["Zr", 0.4298, 0.0673, 0.6038], ["O", 0.697, 0.8977, 0.6897], ["O", 0.9049, 0.0914, 0.0738], ["O", 0.2885, 0.6754, 0.4981], ["Zr", 0.8546, 0.015, 0.9218], ["O", 0.4572, 0.6071, 0.0592], ["O", 0.3542, 0.485, 0.7322], ["O", 0.8268, 0.4792, 0.4032], ["Zr", 0.5947, 0.2312, 0.2986], ["Zr", 0.4617, 0.7416, 0.5128], ["O", 0.2567, 0.6933, 0.2148], ["Zr", 0.6436, 0.5202, 0.3935], ["O", 0.1193, 0.8879, 0.4808], ["O", 0.8476, 0.8746, 0.2278], ["O", 0.8141, 0.2332, 0.5776], ["O", 0.9342, 0.7545, 0.4334], ["O", 0.4389, 0.8737, 0.3704], ["O", 0.2121, 0.955, 0.9575], ["Zr", 0.3484, 0.2994, 0.0941], ["O", 0.8131, 0.9646, 0.467], ["O", 0.0318, 0.0568, 0.8139], ["Zr", 0.7583, 0.505, 0.8096], ["Zr", 0.2074, 0.2679, 0.5564], ["Hf", 0.9768, 0.9359, 0.3536], ["O", 0.719, 0.6615, 0.7085], ["O", 0.2477, 0.7264, 0.9554], ["O", 0.6196, 0.3872, 0.7393], ["Zr", 0.9658, 0.2365, 0.7184], ["Zr", 0.9488, 0.5244, 0.2617], ["O", 0.8122, 0.1332, 0.7816], ["Zr", 0.3281, 0.8563, 0.8308], ["O", 0.3742, 0.9125, 0.1406], ["O", 0.5413, 0.5731, 0.5525], ["Zr", 0.306, 0.9977, 0.3059], ["O", 0.5959, 0.4249, 0.2411], ["O", 0.6761, 0.6291, 0.9453], ["O", 0.9872, 0.8361, 0.9719], ["O", 0.6603, 0.0943, 0.9618], ["Zr", 0.681, 0.9013, 0.3201], ["Zr", 0.1907, 0.1346, 0.8986], ["O", 0.323, 0.4093, 0.2324], ["O", 0.4372, 0.8765, 0.6434], ["O", 0.5679, 0.1265, 0.7229], ["O", 0.6269, 0.7894, 0.1781], ["O", 0.909, 0.6035, 0.9191], ["Zr", 0.1476, 0.8086, 0.0933], ["O", 0.1845, 0.1859, 0.0929], ["O", 0.1742, 0.7934, 0.7082], ["Zr", 0.616, 0.7857, 0.8306], ["Zr", 0.8143, 0.7758, 0.5852], ["O", 0.0363, 0.1192, 0.5623], ["O", 0.9635, 0.4194, 0.0972], ["O", 0.0265, 0.2534, 0.9312], ["O", 0.2698, 0.025, 0.7328], ["O", 0.7734, 0.5813, 0.1769], ["O", 0.771, 0.2385, 0.3057], ["O", 0.5774, 0.0798, 0.4784], ["O", 0.7506, 0.8575, 0.9485], ["O", 0.4667, 0.4023, 0.9551], ["Zr", 0.7176, 0.0776, 0.6164], ["O", 0.1365, 0.9328, 0.2379], ["Zr", 0.0082, 0.2297, 0.1389], ["Hf", 0.284, 0.5444, 0.3469], ["O", 0.9632, 0.6472, 0.6478], ["Zr", 0.4424, 0.7404, 0.1846], ["O", 0.4676, 0.6228, 0.3343], ["Zr", 0.6104, 0.4892, 0.0677], ["O", 0.1608, 0.2546, 0.7406], ["O", 0.7148, 0.3801, 0.9549], ["O", 0.0366, 0.3477, 0.5553], ["Zr", 0.4699, 0.4087, 0.617], ["O", 0.3933, 0.1599, 0.9433], ["O", 0.9902, 0.1189, 0.3136], ["Zr", 0.0399, 0.4428, 0.9277], ["O", 0.138, 0.5696, 0.8286], ["O", 0.4465, 0.6994, 0.812], ["O", 0.5771, 0.3526, 0.4565], ["O", 0.3882, 0.142, 0.2288], ["O", 0.6612, 0.7541, 0.4514], ["O", 0.9141, 0.408, 0.7785], ["O", 0.5446, 0.2468, 0.1034], ["Zr", 0.0264, 0.7206, 0.8154], ["O", 0.0034, 0.6832, 0.1544], ["O", 0.3798, 0.2437, 0.6443], ["Zr", 0.333, 0.5507, 0.8969], ["O", 0.2872, 0.1014, 0.4707], ["O", 0.0272, 0.3508, 0.297], ["Zr", 0.0959, 0.6982, 0.5221], ["O", 0.4915, 0.9114, 0.9157], ["O", 0.9425, 0.8727, 0.6979], ["Zr", 0.8285, 0.7314, 0.0746], ["O", 0.6127, 0.0446, 0.2261]]}, "structure_after_r2scan": {"lattice_angstrom": [[10.652, 0.073, 0.31], [0.073, 10.931, -0.052], [0.31, -0.052, 10.684]], "sites_fractional": [["Hf", 0.1031, 0.9683, 0.6582], ["O", 0.3129, 0.4023, 0.47], ["O", 0.2092, 0.4227, 0.9976], ["O", 0.1113, 0.5697, 0.381], ["Zr", 0.4927, 0.0463, 0.0693], ["Zr", 0.928, 0.2846, 0.4286], ["Zr", 0.5801, 0.2439, 0.8788], ["Zr", 0.4336, 0.0624, 0.604], ["O", 0.6962, 0.8919, 0.7063], ["O", 0.8967, 0.08, 0.0726], ["O", 0.2975, 0.6679, 0.4939], ["Zr", 0.8468, 0.005, 0.9229], ["O", 0.439, 0.6212, 0.0448], ["O", 0.3581, 0.4853, 0.7153], ["O", 0.8404, 0.4649, 0.4112], ["Zr", 0.6207, 0.2491, 0.2715], ["Zr", 0.4688, 0.7367, 0.5164], ["O", 0.2608, 0.7019, 0.2218], ["Zr", 0.6652, 0.5329, 0.374], ["O", 0.1285, 0.8954, 0.4753], ["O", 0.845, 0.8856, 0.238], ["O", 0.8212, 0.2189, 0.5747], ["O", 0.9447, 0.7573, 0.4334], ["O", 0.4443, 0.8709, 0.3729], ["O", 0.2117, 0.9533, 0.9618], ["Zr", 0.325, 0.2945, 0.0926], ["O", 0.8157, 0.957, 0.4812], ["O", 0.0276, 0.0563, 0.8194], ["Zr", 0.751, 0.5, 0.8126], ["Zr", 0.215, 0.2645, 0.563], ["Hf", 0.9743, 0.9434, 0.3568], ["O", 0.7187, 0.6563, 0.7109], ["O", 0.2276, 0.7231, 0.9385], ["O", 0.622, 0.3803, 0.7297], ["Zr", 0.9643, 0.2339, 0.7246], ["Zr", 0.9637, 0.5308, 0.2651], ["O", 0.8073, 0.133, 0.7878], ["Zr", 0.3275, 0.855, 0.8266], ["O", 0.3727, 0.9099, 0.1463], ["O", 0.5526, 0.5676, 0.5401], ["Zr", 0.2957, 0.9918, 0.3135], ["O", 0.6385, 0.4335, 0.2181], ["O", 0.6611, 0.6116, 0.9518], ["O", 0.9834, 0.8367, 0.9789], ["O", 0.6508, 0.0886, 0.9637], ["Zr", 0.6658, 0.9161, 0.3359], ["Zr", 0.1784, 0.1306, 0.9046], ["O", 0.3718, 0.4303, 0.2034], ["O", 0.4359, 0.875, 0.6423], ["O", 0.5647, 0.1215, 0.7246], ["O", 0.6306, 0.8035, 0.183], ["O", 0.9045, 0.6045, 0.9222], ["Zr", 0.1498, 0.8081, 0.0957], ["O", 0.1616, 0.1922, 0.0898], ["O", 0.1768, 0.794, 0.7032], ["Zr", 0.6145, 0.7736, 0.8437], ["Zr", 0.8173, 0.7746, 0.5918], ["O", 0.0579, 0.1234, 0.5761], ["O", 0.943, 0.4268, 0.1034], ["O", 0.0043, 0.2558, 0.9361], ["O", 0.2688, 0.0253, 0.7353], ["O", 0.7878, 0.6165, 0.2344], ["O", 0.8014, 0.2505, 0.2666], ["O", 0.5914, 0.0501, 0.4854], ["O", 0.747, 0.8457, 0.9577], ["O", 0.4445, 0.3943, 0.939], ["Zr", 0.7253, 0.067, 0.6256], ["O", 0.132, 0.938, 0.2344], ["Zr", 0.9729, 0.2336, 0.1411], ["Hf", 0.2997, 0.5382, 0.3444], ["O", 0.9698, 0.6545, 0.6486], ["Zr", 0.4483, 0.744, 0.1831], ["O", 0.4821, 0.6215, 0.324], ["Zr", 0.5613, 0.4752, 0.0598], ["O", 0.1608, 0.2589, 0.7518], ["O", 0.6972, 0.3744, 0.9505], ["O", 0.0427, 0.3482, 0.5583], ["Zr", 0.4845, 0.4027, 0.603], ["O", 0.3855, 0.1592, 0.9478], ["O", 0.9849, 0.1237, 0.3283], ["Zr", 0.0288, 0.4425, 0.9299], ["O", 0.1336, 0.5588, 0.8188], ["O", 0.4437, 0.6972, 0.8012], ["O", 0.5902, 0.3499, 0.4325], ["O", 0.3589, 0.1352, 0.2166], ["O", 0.665, 0.7592, 0.4559], ["O", 0.9114, 0.4074, 0.7777], ["O", 0.5318, 0.2569, 0.0992], ["Zr", 0.0295, 0.7171, 0.8234], ["O", 0.0114, 0.685, 0.1551], ["O", 0.3899, 0.2437, 0.6373], ["Zr", 0.3203, 0.5484, 0.8821], ["O", 0.2992, 0.0999, 0.4742], ["O", 0.0455, 0.3534, 0.2874], ["Zr", 0.1043, 0.7037, 0.518], ["O", 0.4844, 0.903, 0.9212], ["O", 0.9402, 0.8756, 0.7058], ["Zr", 0.8273, 0.7451, 0.0995], ["O", 0.6035, 0.0582, 0.2297]]}, "run_times": ["r²SCAN and HSE06 on the channel's crystal in our DFT code (8 atoms): 40 s on 16 vCPUs (AMD EPYC).", "melt, quench and vibrations of the glass with PET-MAD, 6 runs (99 atoms): 2,124 to 2,845 s each on 4 vCPUs (AMD EPYC).", "r²SCAN relaxation of the glass in our DFT code, 6 runs (99 atoms): 138 to 307 s each on 16 vCPUs (AMD EPYC).", "levels of the glass in our DFT code, once with HSE06 and twice with dielectric-dependent PBE0, 6 runs (99 atoms): 221 to 571 s each on 16 vCPUs (AMD EPYC, Intel Xeon).", "melt and quench of the insulator on the channel with PET-MAD, 10 runs (221 atoms): 584 to 1,356 s each on 16 vCPUs (AMD EPYC, Intel Xeon).", "r²SCAN relaxation of the stack in our DFT code, 10 runs (221 atoms): 217 to 751 s each on 16 vCPUs (AMD EPYC, Intel Xeon)."]}